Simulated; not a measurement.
{"formula": "HgGeSe", "space_group": "Pmn2_1", "property": "surface energy and band edges", "of": {"face": "(0 0 1)", "terminations": ["Hg, with Ge at 0.85 Å beneath it as cut", "Se, with Ge at 0.33 Å beneath it as cut"]}, "method": {"name": "r²SCAN+rVV10 on a slab", "program": "dft"}, "notes": ["The slab's two sides differ, so its energy and stress are their means, and any pair of numbers is in the order of the terminations.", "The slab is bare and stoichiometric. A learned potential (PET-OMat) chose its cut.", "The values leave out spin–orbit coupling."], "caution": "Some of these results are doubtful; see the notes after them.", "values": {"mean_surface_energy_J_per_m2": null, "ionisation_energy_eV": null, "electron_affinity_eV": null}, "structure": {"cell": {"a": 3.644, "b": 7.457, "c": 5.806}, "sites": [["Hg", "2a", 0, 0.0284, 0], ["Ge", "2a", 0, 0.6318, 0.353], ["Se", "2a", 0, 0.6026, 0.7954]], "relaxed_in": "r²SCAN+rVV10", "starting_structure": "a calculated one from the Alexandria database", "slab": {"atoms": 24, "thickness_A": 23.2, "surface_cell": {"a": 3.64, "b": 7.46, "gamma": 90.0}}}, "ground_state": {"method": "r²SCAN+rVV10", "program": "dft", "energy_above_hull_meV_per_atom": 83, "magnetic_order": "none"}, "notes_on_the_results": {"notes": ["As cut, the slab seems to have an electric field inside, from a polar cut or from charge that passes between its sides, and it wasn't relaxed. Another termination of this face needn't have one. Such a field tilts a slab's levels, and makes its energy depend on its thickness. So its figures are unreliable, and none is given as a value.", "The cut breaks 3.7 Ge–Se (2.58 Å) bonds per nm², besides 7.4 Hg–Hg (3.45 Å) and 3.7 Ge–Se (3.25 Å) contacts, for the two new faces together.", "The remaining notes are on the crystal's structure and ground state.", "The crystal's relaxation moved far from the starting structure.", "Another structure of this formula, one from Alexandria in space group P2_1/m, lies 12 meV per atom below the crystal.", "In r²SCAN+rVV10, a gap as narrow as this crystal's is often half the real one, or less."], "on_the_method": {"known_error": "None applies, since it gives no value."}}, "run_times": {"this_property": ["The learned potential PET-OMat, first guess at the structure, which DFT may not use (6 atoms): 15 s on 4 vCPUs (AMD EPYC).", "The learned potential PET-OMat, screening and relaxations of candidate slabs, 5 runs (at most 128 atoms): from 44 s (1 face) to 4.3 min (12 faces) on 16 vCPUs (AMD EPYC), summing to 7.8 min.", "r²SCAN+rVV10 single point, 22 runs: from 10 s (18 atoms, 40 k-points, cell with vacuum) to 4.0 min (42 atoms, 60 k-points, cell with vacuum) on 16 vCPUs, summing to 28 min.", "r²SCAN+rVV10 single point, 10 runs: from 15 s (12 atoms, 15 k-points, cell with vacuum) to 49 s (18 atoms, 40 k-points, cell with vacuum) on 4 vCPUs (Intel Xeon), summing to 4.4 min.", "r²SCAN+rVV10 relaxation in a fixed cell, 4 runs (28 k-points, cell with vacuum): from 14 s (12 atoms, 7 steps) to 28 s (18 atoms, 4 steps) on 16 vCPUs, summing to 83 s.", "r²SCAN+rVV10 single point with band energies, 2 runs (18 atoms, 40 k-points, bands at 33 k-points, cell with vacuum): 17 to 40 s each on 16 vCPUs.", "r²SCAN+rVV10 single point with band energies, 2 runs (6 atoms, bands at 1 k-point): 12 s (108 k-points) and 13 s (128 k-points) on 4 vCPUs (Intel Xeon).", "HSE06 single point with band energies (6 atoms, 108 k-points, bands at 6 k-points): 49 s on 16 vCPUs (Intel Xeon).", "HSE06 single point, 2 runs (12 atoms, 15 k-points, cell with vacuum): 16 to 40 s each on 16 vCPUs.", "Together these used 11 vCPU-hours.", "These runs were for 10 cuts of its faces together."]}}